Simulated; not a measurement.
{"formula": "K4La3BiS8", "space_group": "R-3m", "property": "Bader charges", "method": {"name": "r²SCAN+rVV10, with Bader's analysis of the density", "program": "our DFT code", "known_error": "In our tests on over 100 crystals, our DFT code's and VASP's mean charges of an element differed by 0.01 e in the median, and by about 0.3 e at most, in perchlorates, where our DFT code's match a calculation with all the electrons."}, "notes": ["Sites are numbered by element in the order of the structure's list, and are given only where an element's atoms differ by 0.05 e or more.", "A Bader charge is not an oxidation state: in a salt it's usually smaller, and in an alloy it also counts how the atoms share the space.", "Our own script averages the atoms' charges, and gives any maximum of the density on a bond between two like atoms of a non-metal or metalloid to those atoms.", "The values leave out spin–orbit coupling.", "The remaining notes are on the crystal's structure and ground state.", "Without spin–orbit coupling, the gap in r²SCAN+rVV10 of a compound of Pb, Bi or Po can be far wider than the real one, as it is in PbTe and Bi₂Te₃.", "With spin–orbit coupling a gap in r²SCAN+rVV10 is usually too narrow, so it needn't be nearer the real one than the gap without."], "structure": {"cell": {"a": 8.464, "c": 21.81}, "sites": [["K", "3a", 0, 0, 0], ["K", "9e", 0.5, 0, 0], ["La", "9d", 0.5, 0, 0.5], ["Bi", "3b", 0, 0, 0.5], ["S", "6c", 0, 0, 0.2376], ["S", "18h", 0.1646, 0.8354, 0.5709]], "relaxed_in": "r²SCAN+rVV10", "starting_structure": "a calculated one from the Alexandria database"}, "values": {"mean_charges_e": {"K": 0.81, "La": 1.92, "Bi": 1.38, "S": -1.3}, "charges_of_unlike_sites_e": {"S1": -1.36, "S2": -1.27}, "mean_basin_volumes_Å3": {"K": 21.3, "La": 21.3, "Bi": 22.8, "S": 34.9}}, "ground_state": {"method": "r²SCAN+rVV10", "program": "our DFT code", "energy_above_hull_meV_per_atom": 0, "magnetic_order": "none"}, "run_times": {"this_property": ["Our DFT code, r²SCAN+rVV10 single point with Bader charges (16 atoms, 108 k-points): 42 s on 4 vCPUs (Intel Xeon)."]}}